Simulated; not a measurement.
{"formula": "Gd2W4O15", "space_group": "P2_1/c", "property": "effective masses", "method": {"name": "r²SCAN without spin–orbit coupling or phonons, as the bare bands' conductivity masses, averaged over each edge's carriers at 300 K", "program": "The DFT code and BoltzTraP2 26.3.1", "known_error": "We have no test on magnets or on bands as narrow as its electrons' and holes', whose masses depend strongly on the functional, and whose real carriers often hop as small polarons."}, "notes": ["A carrier's mass is the harmonic mean over directions.", "The distance to the next band is the least at one k-point, among the states within 0.1 eV of the edge.", "Spin–orbit coupling on its heavy atoms can change the masses markedly.", "The moments are held in their order, which a real crystal may have lost at 300 K. Another order, even of nearly the same energy, can halve or double a heavy mass.", "Values are capped at 50 mₑ. A heavier mass is only rough, and the interpolation's noise can make it far too light.", "Coordinates of k are in the reciprocal axes of the conventional cell.", "The remaining notes are on the crystal's structure and ground state.", "In a wide-gap oxide of Ti, V, Nb, Ta, Mo or W, the gap in r²SCAN is typically 0 to 15% below the measured edge of absorption, by our tests.", "r²SCAN can choose the wrong magnetic order, or give one to a crystal that really has none."], "caution": "Some of these results are doubtful; see the notes after them.", "structure": {"cell": {"a": 6.79, "b": 9.753, "c": 10.765, "beta": 105.64}, "sites": [["Gd", "4e", 0.2893, 0.0239, 0.7234], ["W", "4e", 0.1137, 0.0971, 0.1534], ["W", "4e", 0.4172, 0.7456, 0.9887], ["O", "2a", 0, 0, 0], ["O", "4e", 0.0567, 0.03, 0.2919], ["O", "4e", 0.1104, 0.2227, 0.6469], ["O", "4e", 0.2463, 0.6336, 0.3862], ["O", "4e", 0.2833, 0.6546, 0.0824], ["O", "4e", 0.3749, 0.0584, 0.1783], ["O", "4e", 0.3789, 0.1664, 0.9031], ["O", "4e", 0.4837, 0.1296, 0.6049]], "relaxed_in": "r²SCAN", "starting_structure": "a calculated one from the Materials Project"}, "values": {"electron_mass_mₑ": 8.3, "electron_masses_by_direction_mₑ": {"normal to the ab plane": 5.7, "along b": 7.9, "along a": 18}, "electron_density_of_states_mass_mₑ": 5.5, "effective_density_of_conduction_states_at_300_K_per_cm3": 3.2e+20, "conduction_bottom_at": "Γ", "distance_to_the_next_conduction_band_of_its_spin_eV": 0.0, "hole_mass_mₑ": 12, "hole_masses_by_direction_mₑ": {"along a": 5.2, "normal to the ab plane": 28, "along b": "over 50"}, "hole_density_of_states_mass_mₑ": 12, "effective_density_of_valence_states_at_300_K_per_cm3": 1e+21, "valence_top_at": "zone-boundary point k = (0.5, 0, 0)", "distance_to_the_next_valence_band_of_its_spin_eV": 0.0}, "ground_state": {"method": "r²SCAN", "program": "dft", "energy_above_hull_meV_per_atom": 24, "magnetic_order": "antiferromagnetic", "kind_of_order_is_decided_in_this_method": false}, "notes_on_the_results": {"notes": ["Holes, whose edge lies at the zone-boundary point k = (0.5, 0, 0): 5.25 mₑ along a, 28.2 normal to the ab plane and 62 along b, with a harmonic mean of 12.4. Their density-of-states mass, with all bands and valleys, is 12.0 mₑ. At the edge's own wavevector, the next band of its spin lies 0.06 eV lower. Among the states within 0.1 eV of the edge, that vertical distance falls to zero.", "The conduction bottom may be gadolinium's empty 4f level, as it chiefly was in 13 of the 29 crystals with Gd and a gap over 4 eV whose edges we analysed. The electrons' masses then depend strongly on where that level falls, and in one repeat a second code's was nearly three times as heavy.", "The remaining notes are on the crystal's structure and ground state.", "The magnetic order is undecided, since the lowest states are too close to rank with confidence."]}, "run_times": {"this_property": ["r²SCAN single point with band energies, 7 runs (42 atoms, 60 k-points, spin-polarised): from 2.0 min (bands at 28 k-points) to 6.6 min (bands at 160 k-points) on 16 vCPUs (AMD EPYC), summing to 36 min.", "BoltzTraP2, band interpolation and Boltzmann transport (42 atoms, 40 bands, 206 irreducible k-points): 7 s on 4 vCPUs (Intel Xeon).", "Together these used 9.5 vCPU-hours."]}}